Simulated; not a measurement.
{"formula": "ScPtSb", "space_group": "F-43m", "property": "point defect", "of": {"defect": "Sn on Sb's site"}, "method": {"name": "HSE06 supercell at one k-point, with the atoms held where r²SCAN left them after a search in PBEsol, and corrected for its size", "program": "VASP 6.6.1, with our DFT code for the band gap and the permittivities, and pydefect 0.10.1 for the correction", "known_error": "Only two deep acceptors' levels were checked, which were 0.06 and 0.13 eV deeper than measured."}, "notes": ["Charges from +1 to −1 were calculated, in a supercell of 48 atoms whose images lie 11.0 Å apart. There, at one mean-value k-point, away from Γ, VASP relaxed six defect structures with PBEsol, and then, with r²SCAN, the best at each charge that the defect held. A relaxation stops, often at its first step in the second functional, once it is predicted to gain under 4 meV more in the first or 8 meV in the second, and that gain is counted. One that runs out of steps may have up to 50 meV left. The size correction (after Kumagai and Oba) uses a static permittivity of 18.7.", "This method can miss carriers that trap themselves on low-spin Co in its oxides, so it may miss one on Pt here, and a shallow level may in truth be deep.", "Only the nearest neighbours are listed, so longer bonds may be left out.", "A shallow level's depth isn't the hybrid's own, since the model takes its mass and permittivity from the study in r²SCAN.", "The remaining notes are on the crystal's structure and ground state.", "With spin–orbit coupling a gap in r²SCAN is usually too narrow, so it needn't be nearer the real one than the gap without."], "caution": "Some of these results are doubtful; see the notes after them.", "structure": {"cell": {"a": 6.352}, "sites": [["Sc", "4a", 0, 0, 0], ["Pt", "4c", 0.25, 0.25, 0.25], ["Sb", "4b", 0.5, 0.5, 0.5]], "relaxed_in": "r²SCAN", "starting_structure": "a calculated one from the Materials Project"}, "values": {"host_band_gap_eV": 0.94, "stable_charges": [0, -1], "transition_levels": [{"charges": "0/-1", "above_valence_band_eV": 0.02, "below_conduction_band_eV": 0.92, "kind": "shallow acceptor"}]}, "ground_state": {"method": "r²SCAN", "program": "our DFT code", "energy_above_hull_meV_per_atom": 0, "magnetic_order": "none"}, "notes_on_the_results": {"notes": ["VASP then ran HSE06 on two of the defect's structures and on the perfect cell, with the atoms held. Those are the states that were stable in r²SCAN or might become so, and the hybrid hasn't tested any other charge. The valence-band top is the perfect cell's highest level, moved by r²SCAN's step from its k-point to the true top, and the gap of 0.9 eV is HSE06's by our DFT code. These values leave out spin–orbit coupling, which narrows the ground state's gap by 0.16 eV.", "As the Fermi level rises through the gap, the defect's charge goes from 0 to −1. (0/−1) is shallow: no deeper state of its hole was found, and a hydrogen-like model with a calculated band mass of 0.54 free-electron masses binds it by roughly 0.021 eV. No positive state was found to be stable in the gap.", "Counting from the valence-band top, the study from r²SCAN's energies, in the same gap, has (0/−1) shallow, about 0.021 eV from the valence-band top by a hydrogen-like model.", "At a charge of −1, it has 4 Pt at 2.76 Å and 6 Sc at 3.15 Å, where Sb had 4 Pt at 2.75 Å and 6 Sc at 3.18 Å.", "In HSE06 some of the charge is in a band at a charge of 0, so that state is left out.", "These further numbers aren't settled. A state at a charge of 0 isn't counted, since some of the charge is in a band. If it is counted, then by HSE06's own states, at 0 and −1, (0/−1) lies 0.20 eV inside the valence band. The energy of so spread a hole depends on the cell. At its one k-point, the perfect crystal's highest filled level lies 0.48 eV below the valence-band top, and the hole gains up to 0.13 eV by exchange with itself.", "The remaining notes are on the crystal's structure and ground state.", "Without spin–orbit coupling, a narrow gap in r²SCAN of a compound of Sb, Te, Hg or Tl can be too wide as well as too narrow."]}, "run_times": {"this_property": ["Our DFT code, r²SCAN single point (3 atoms, 5×5×5 k-mesh): 4 s on 4 vCPUs (Intel Xeon).", "Our DFT code, HSE06 single point (3 atoms, 6×6×6 k-mesh): 6 s on 16 vCPUs (AMD EPYC).", "Our DFT code, r²SCAN single point with band energies (3 atoms, 7×7×7 k-mesh, bands at 4 k-points): 6 s on 4 vCPUs (AMD EPYC).", "Our DFT code, r²SCAN DFPT Γ-point phonons, permittivity and Born charges with their ground state (3 atoms, 7×7×7 k-mesh, further k-points of its own for the field's response): 21 s on 4 vCPUs (Intel Xeon).", "pydefect, finite-size charge corrections, 6 runs: 1 to 3 s each on 4 vCPUs, summing to 12 s.", "Its runs, timed or not, include those on the perfect crystal, and the semilocal search for the defect's structures."]}}